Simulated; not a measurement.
{"formula": "Eu2Cu(SO4)2(TeO3)2", "space_group": "P-1", "property": "magnetic ground state among collinear orders", "method": {"name": "r²SCAN", "program": "dft", "known_error": "On compounds whose moments are Eu's in our tests, it told rightly whether a magnet has a net moment or is an antiferromagnet in 40 of 65, gave a net moment to 25 of the 51 antiferromagnets, and gave moments to all 6 that have no magnetic order. Its competing phases and elements may have used one too. Put on one zero, their energies agreed within 0.13 meV per atom in nine of ten, but about one magnetic run in fifty ended in another state."}, "notes": ["The moments are spins alone, and a site's is that within a sphere whose radius is about 0.4 of its atom's shortest bond.", "A label such as O6 counts that element's sites, in the structure's order.", "The values with spin–orbit coupling rest on a further run, with no atom moved and the spins started along c. All the others leave it out.", "The polarisation is averaged over about 0.1 eV.", "r²SCAN can make the volume of a compound of divalent Eu 5% too small. It also binds trivalent Eu too weakly, by about 0.6 eV for each Eu atom beyond its usual error, in our test against measurement.", "r²SCAN can give a metal moments that are too large, or that the real one lacks, and can choose the wrong order."], "caution": "Some of these results are doubtful; see the notes after them.", "structure": {"cell": {"a": 5.169, "b": 7.976, "c": 8.287, "alpha": 61.48, "beta": 74.55, "gamma": 85.27}, "sites": [["Eu", "2i", 0.0646, 0.2506, 0.5178], ["Cu", "1a", 0, 0, 0], ["Te", "2i", 0.4932, 0.729, 0.1482], ["S", "2i", 0.2609, 0.7443, 0.7556], ["O", "2i", 0.1567, 0.5835, 0.7435], ["O", "2i", 0.1367, 0.7421, 0.937], ["O", "2i", 0.1888, 0.9191, 0.5957], ["O", "2i", 0.2538, 0.9288, 0.1486], ["O", "2i", 0.2677, 0.5627, 0.3858], ["O", "2i", 0.2635, 0.1796, 0.7714], ["O", "2i", 0.4454, 0.2642, 0.2726]], "relaxed_in": "r²SCAN", "starting_structure": "a measured one from the Crystallography Open Database"}, "values": {"magnetic_order": "ferromagnetic", "kind_of_order_is_decided_in_this_method": false, "net_moment_μB_per_formula_unit": 13.0, "magnetisation_T": 0.52, "site_moments_μB": {"Eu": 6.09, "Cu": 0.5, "O6": 0.03}, "spin_polarisation_at_fermi_level_percent": 100, "whole_band_gap_of_the_insulating_spin_eV": 1.51, "with_spin_orbit": {"sizes_of_spin_moments_μB": {"Eu": 6.05, "Cu": 0.51}, "net_spin_moment_μB_per_formula_unit": 12.95}, "without_it_on_the_same_k_points": {"sizes_of_spin_moments_μB": {"Eu": 6.09, "Cu": 0.5}, "net_spin_moment_μB_per_formula_unit": 13.0}, "list_of_orders": [{"order": "spins opposed in none of the Cu–Cu pairs at 5.17 Å, none of the Eu–Eu pairs at 3.86 Å, all at 4.26 Å and none at 6.88 Å", "energy_meV_per_magnetic_atom": -0.3}, {"order": "parallel spins", "energy_meV_per_magnetic_atom": 0}, {"order": "spins opposed in none of the Cu–Cu pairs at 5.17 Å, all of the Eu–Eu pairs at 3.86 Å, all at 4.26 Å and none at 6.88 Å", "energy_meV_per_magnetic_atom": 0.2}, {"order": "spins opposed in all of the Cu–Cu pairs at 5.17 Å, none of the Eu–Eu pairs at 3.86 Å, all at 4.26 Å and none at 6.88 Å", "energy_meV_per_magnetic_atom": 7.3}, {"order": "Cu opposed to Eu", "energy_meV_per_magnetic_atom": 8.0}]}, "ground_state": {"method": "r²SCAN", "program": "dft", "energy_above_hull_meV_per_atom": 0}, "notes_on_the_results": {"notes": ["By their coarse meshes of k-points, the list's energies can be several meV off.", "Its Eu has a moment of about 6 μB, which marks it as trivalent, or nearly so. The real trivalent ion has no moment in its ground state, since its orbital moment, which is left out here, cancels its spin. r²SCAN also puts its one empty majority-spin 4f level at or just above the Fermi level, which closes any real gap or makes it far too narrow.", "The magnetic order is undecided, since the lowest states are too close to rank with confidence. One of them has opposed spins and no net moment, and the values are for another.", "No state is clearly lower than this one, of those found from 18 collinear starts. The list's distances and energies, per Eu or Cu atom, are from rougher runs with fewer k-points, on the structure relaxed from parallel spins. With the full k-points, and relaxed only where that promised a gain, the best other state lies 0.3 meV per Eu or Cu atom lower. That is so slight that parallel spins are shown by convention. The list leaves out further states, from +0.5 up.", "The ground state's Fermi level lies about 0.2 eV below a gap of about 1.0 eV, with 2 holes between them for every 21 atoms. It is a half-metal, with its gap in the minority spin. r²SCAN puts europium's filled 4f states too high, which often closes a gap, and then makes its magnetic order and spin polarisation unreliable. In that functional the crystal's electrons nearly fill whole bands, so the real one may well be a semiconductor."]}}